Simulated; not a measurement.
{"formula": "In3GeO6", "space_group": "Cmc2_1", "property": "relaxed structure and formation energy", "method": {"name": "r²SCAN", "program": "dft", "known_error": "On oxides and halides in our tests, it missed measured formation enthalpies by 0.07 eV per atom and volumes by 1% on average. Its competing phases and elements may have used any of our builds. Put on one zero, their energies agreed within 0.13 meV per atom in nine of ten, but about one magnetic run in fifty ended in another state."}, "notes": ["A learned potential took the relaxation's first steps, and DFT finished it. No distortion of lower symmetry was looked for, except any that an order of spins or orbitals brings, so the crystal may be unstable against one.", "The hull is built from a list of measured and predicted phases of these elements, in the same method. Most of those were relaxed by a learned potential and then loosely by DFT, which in a few left the potential's cell as it was.", "The states at the Fermi level are averaged over about 0.1 eV.", "A label such as In1 counts that element's sites, in the structure's order.", "The formation energy is relative to tetragonal In, diamond Ge and O₂ molecules.", "Our list of phases has no other structure of this formula, so none was compared."], "values": {"formation_energy_eV_per_atom": -1.67, "energy_above_hull_meV_per_atom": 131, "cohesive_energy_eV_per_atom": 4.48, "band_gap_eV": 0.0, "states_at_fermi_level_per_eV_per_atom": 0.1, "unenhanced_sommerfeld_coefficient_mJ_per_K2_per_mol_of_atoms": 0.23, "density_g_per_cm3": 6.58, "volume_Å3_per_atom": 12.94, "magnetic_order": "none", "dimensions_of_bonding": 3, "is_polar": true, "nearest_neighbours_Å": {"Ge–O": 1.77, "In–O": 2.17}, "neighbours": {"In1": "5 O (2 at 2.19, 1 at 2.20 and 2 at 2.21 Å) [distorted InO₅ square pyramid]", "In2": "6 O at 2.17 to 2.36 Å", "Ge": "4 O (3 at 1.77 and 1 at 1.83 Å) [GeO₄ tetrahedron, angles 103 to 112°]", "O1": "1 Ge at 1.83 Å and 3 In (1 at 2.20 and 2 at 2.36 Å)", "O2 and O4": "1 Ge at 1.77 Å and 2 In at 2.20 to 2.28 Å", "O3": "4 In (1 at 2.17, 1 at 2.19 and 2 at 2.21 Å)"}, "shortest_distances_of_other_pairs_Å": {"In–Ge": 3.34, "In–In": 3.35}, "lowest_mixture_of_other_formulas": [{"formula": "In2O3", "space_group": "Ia-3", "share_of_atoms": 0.562, "formation_energy_eV_per_atom": -1.851, "structure_is_from": "the Materials Project"}, {"formula": "In2Ge2O7", "space_group": "Fd-3m", "share_of_atoms": 0.412, "formation_energy_eV_per_atom": -1.841, "structure_is_from": "the Materials Project"}, {"formula": "Ge", "share_of_atoms": 0.025}], "energy_above_that_mixture_meV_per_atom": 131}, "structure": {"cell": {"a": 8.679, "b": 10.659, "c": 5.596}, "sites": [["In", "4a", 0, 0.0873, 0], ["In", "8b", 0.2068, 0.3834, 0.0292], ["Ge", "4a", 0, 0.3335, 0.5355], ["O", "4a", 0, 0.2775, 0.8451], ["O", "4a", 0, 0.4984, 0.5668], ["O", "8b", 0.163, 0.0093, 0.2584], ["O", "8b", 0.1644, 0.2794, 0.3796]], "relaxed_in": "r²SCAN", "before_relaxation": {"source": "a calculated one from the Alexandria database", "space_group": "Cmc2_1", "cell": {"a": 8.824, "b": 10.787, "c": 5.67}, "sites": [["In", "4a", 0, 0.0868, 0], ["In", "8b", 0.2062, 0.3837, 0.0295], ["Ge", "4a", 0, 0.3326, 0.5356], ["O", "4a", 0, 0.2771, 0.8475], ["O", "4a", 0, 0.4975, 0.5652], ["O", "8b", 0.1624, 0.0086, 0.2581], ["O", "8b", 0.1638, 0.2783, 0.3803]]}}, "notes_on_the_results": {"notes": ["Through its 5 O, In1 shares edges with 4 In, and corners with 6 In (In–O–In 106 to 126°) and 1 Ge. Through its 6 O, In2 shares edges with 2 In, and corners with 7 In (In–O–In 106 to 128°) and 4 Ge. Through its 4 O, Ge shares corners with 9 In.", "The In₂Ge₂O₇ in the mixture lies 4 meV per atom below a measured form, which is in space group C2/m (COD 8100988).", "No moments survive from a start with parallel spins.", "Its electrons could fill whole bands, but these overlap the next by at least 1.45 eV."]}, "run_times": {"relaxation_and_ground_state": ["The learned potential PET-MAD, first guess at the structure, which DFT may not use (20 atoms): 10 s on 4 vCPUs (Intel Xeon).", "r²SCAN single point, 2 runs (20 atoms): 20 s (90 k-points, light settings) and 30 s (36 k-points, spin-polarised) on 4 vCPUs (AMD EPYC).", "r²SCAN single point, 2 runs (20 atoms): 11 s (90 k-points, spin-polarised, light settings) and 20 s (360 k-points) on 16 vCPUs (AMD EPYC).", "r²SCAN relaxation (20 atoms, 180 k-points, 5 steps): 18 s on 16 vCPUs (AMD EPYC).", "r²SCAN single point with band energies (20 atoms, 180 k-points, bands at 144 k-points): 19 s on 16 vCPUs (AMD EPYC).", "Together these used 22 vCPU-minutes."]}}